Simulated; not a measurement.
{"formula": "MnAu8Zn5", "space_group": "I-4", "property": "orbital make-up of the electronic states", "method": {"name": "r²SCAN, with Löwdin's projections of the states", "program": "our DFT code", "known_error": "In our tests on 61 crystals, our DFT code and VASP agreed within 0.05 eV on a centre and 1 point on a share nine times in ten, but another choice of orbitals often changes a share by 10 to 60% of itself, and typically moves a centre by 0.1 eV, or by 0.3 for an early metal's d and 0.7 for a metal's p."}, "notes": ["Our DFT code projects the states on free atoms' orbitals, made orthogonal by Löwdin's method, and our own script averages over energy, so counts and shares are approximate.", "A shell's centre is the mean energy of the middle 80% of its filled states, over all its element's atoms, and its marks are the means around their 10% and 90% points. Its count includes its share of the bonds, so a formally empty shell has one too.", "In our tests against measurement (in arXiv:1505.05245 and arXiv:2007.11150), r²SCAN put the d states of Zn and Cd 1.6 to 3.2 eV too high.", "Energies are from the Fermi level, and states are counted down to −12 eV, or −17 for Zn 3d. A shell may have gaps between its marks, so its centre is a mean and needn't be a level. Weight in a distant band can pull a mark far out, and the centre too.", "Densities of states are of both spins, and are converged to about 5%, except beside narrow peaks and in dips. Those at the Fermi level are averaged over about 0.1 eV, so beside a steep edge they take in its tail.", "These states are calculated without spin–orbit coupling, which would split Au 5d.", "The remaining notes are on the crystal's structure and ground state.", "r²SCAN can give a metal moments that are too large, or that the real one lacks, and can choose the wrong order."], "caution": "Some of these results are doubtful; see the notes after them.", "structure": {"cell": {"a": 7.772, "c": 7.881}, "sites": [["Mn", "2a", 0, 0, 0], ["Au", "8g", 0.0705, 0.1675, 0.3154], ["Au", "8g", 0.0952, 0.3341, 0.9798], ["Zn", "2c", 0, 0.5, 0.25], ["Zn", "8g", 0.1263, 0.2743, 0.6531]], "relaxed_in": "r²SCAN", "starting_structure": "a calculated one from the Alexandria database"}, "values": {"filled_shells": {"Mn 3d": {"electrons_per_atom": 5.5, "centre_eV": -3.52, "lower_mark_eV": -5.5, "upper_mark_eV": -2.0}, "Au 5d": {"electrons_per_atom": 9.8, "centre_eV": -4.78, "lower_mark_eV": -6.6, "upper_mark_eV": -3.2}, "Zn 3d": {"electrons_per_atom": 10.0, "centre_eV": -7.71, "lower_mark_eV": -8.0, "upper_mark_eV": -6.6}}, "states_at_the_fermi_level_per_eV_per_atom": 0.28, "mean_states_per_eV_per_atom_in_ranges_from_the_fermi_level": {"−1.5 to 0 eV": 0.28, "−0.3 to 0 eV": 0.29, "0 to 0.3 eV": 0.29, "0 to 1.5 eV": 0.34}, "shares_at_the_fermi_level_percent": {"Au 5d": 11, "Mn 3d": 8, "Zn 3d": 1, "the rest": 80}, "states_at_the_fermi_level_per_eV_per_atom_of_its_element": {"Mn 3d": 0.33, "Au 5d": 0.055, "Zn 3d": 0.006}}, "ground_state": {"method": "r²SCAN", "program": "our DFT code", "energy_above_hull_meV_per_atom": 91, "magnetic_order": "antiferromagnetic"}, "notes_on_the_results": {"notes": ["Within 1.5 eV of the Fermi level the density of states, per eV and atom and averaged over about 0.1 eV, is highest (0.40) at +1.35 eV. Within 1.5 eV of the Fermi level it is lowest (0.24) at −1.35 eV.", "The rest of the states lies in shells that aren't named, such as most elements' outer s, or in no orbital, as between the atoms. At the Fermi level it is so large that the named shells are a poor description. Most metals' empty p shells aren't projected on, so their neighbours' counts and shares take in part of that weight."]}, "run_times": {"this_property": ["Our DFT code, r²SCAN single point with density of states (28 atoms, 5×5×5 k-mesh, 9×9×9 k-mesh for the density of states, spin-polarised): 5.6 min on 16 vCPUs (Intel Xeon)."]}}